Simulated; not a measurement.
{"formula": "SnI2", "space_group": "C2/m", "property": "electronic permittivity and Born charges", "method": {"name": "HSE06 perturbation theory, with the ions held, on the structure from r²SCAN+rVV10", "program": "dft", "known_error": "In our tests of HSE06 on 19 crystals without moments, the electronic permittivity was typically 2% from the measured one, and at worst 35% too low."}, "notes": ["The indices and the reflectance, at normal incidence, hold well below the gap and above the vibrations, and the polarisability is by Clausius and Mossotti's relation. A single permittivity is a mean over directions, and the single index and the reflectance follow from the mean electronic permittivity. The principal indices are listed lowest first, and the birefringence is their spread.", "Tensors have x along a and y in the plane of a and b, and a Born tensor is that of the atom at its site's listed position, with a row for each direction of the field. An element's sites are numbered in the structure's order.", "The structure's stability wasn't tested in HSE06.", "The values leave out spin–orbit coupling.", "The remaining notes are on the crystal's structure and ground state.", "The gap of a halide in r²SCAN+rVV10 is typically 25 to 35% too narrow, by our tests.", "With spin–orbit coupling a gap in r²SCAN+rVV10 is usually too narrow, so it needn't be nearer the real one than the gap without."], "values": {"electronic_permittivity": 7.13, "refractive_index": 2.67, "principal_refractive_indices": [2.532, 2.665, 2.805], "birefringence": 0.273, "reflectance_below_the_gap": 0.207, "electronic_polarisability_Å3_per_formula_unit": 18.4, "electronic_permittivity_tensor": [[6.45, 0, -0.16], [0, 7.87, 0], [-0.16, 0, 7.06]], "born_charges_e": [{"site": "Sn1", "mean": 4.31, "tensor": [[4.04, 0, -1.19], [0, 4.78, 0], [0.34, 0, 4.12]]}, {"site": "Sn2", "mean": 3.89, "tensor": [[3.05, 0, 0.19], [0, 4.92, 0], [-0.63, 0, 3.7]]}, {"site": "I1", "mean": -2.07, "tensor": [[-2.08, 0, 1.29], [0, -2.27, 0], [1.47, 0, -1.85]]}, {"site": "I2", "mean": -2.24, "tensor": [[-1.99, 0, -1.0], [0, -3.08, 0], [-1.21, 0, -1.65]]}, {"site": "I3", "mean": -1.74, "tensor": [[-1.0, 0, 0.12], [0, -1.97, 0], [0.2, 0, -2.26]]}]}, "structure": {"cell": {"a": 14.224, "b": 4.447, "c": 10.924, "beta": 92.15}, "sites": [["Sn", "2a", 0, 0, 0], ["Sn", "4i", 0.267, 0, 0.308], ["I", "4i", 0.0787, 0, 0.7308], ["I", "4i", 0.3528, 0, 0.9224], ["I", "4i", 0.3604, 0, 0.5609]], "relaxed_in": "r²SCAN+rVV10", "starting_structure": "a calculated one from the Materials Project"}, "ground_state": {"method": "r²SCAN+rVV10", "program": "dft", "energy_above_hull_meV_per_atom": 0, "magnetic_order": "none"}, "notes_on_the_results": {"notes": ["Light that passes straight through the layers has indices of 2.648 and 2.805, which differ by 0.157."]}, "run_times": {"this_property": ["HSE06 single point (9 atoms, 12 k-points): 15 s on 16 vCPUs (AMD EPYC).", "HSE06 DFPT permittivity and Born charges with their ground state (9 atoms, 12 k-points, further k-points of its own for the field's response): 2.8 min on 16 vCPUs (AMD EPYC).", "Together these used 49 vCPU-minutes."]}}